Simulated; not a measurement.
{"formula": "CsLiUP2S8", "space_group": "R-3c", "property": "refractive index and optical absorption", "method": {"name": "r²SCAN+rVV10 by independent particles, moved to HSE06's gap, without excitons, local fields, phonons or spin–orbit coupling", "program": "dft", "known_error": "We have no test on magnets, and in our tests on 54 other crystals with direct gaps over 1.2 eV, it missed the refractive index measured below the gap by 3% on average."}, "notes": ["Spin–orbit coupling, which is left out, splits a partly filled f shell, and may change the gap and this spectrum markedly.", "The onsets share the error of HSE06's gap. We have no test on such magnets, and in our tests on four magnetic dioxides of actinides HSE06 missed the measured gap by 0.3 eV on average.", "The remaining notes are on the crystal's structure and ground state.", "A partly filled 5f shell has several states in r²SCAN, and a calculation can end in one that is up to 0.1 eV per atom above the lowest, with another gap and another ranking of the magnetic orders.", "The ground state's moments on uranium are the spins alone, without the orbital moments that spin–orbit coupling brings. The real moments on uranium, and their order, may be quite different, or they may vanish.", "r²SCAN puts the filled 5f levels of uranium too high and the empty ones too low, so the real gap may be much wider than r²SCAN's.", "With spin–orbit coupling a gap in r²SCAN+rVV10 is usually too narrow, so it needn't be nearer the real one than the gap without.", "r²SCAN+rVV10 can choose the wrong magnetic order, or give one to a crystal that really has none."], "caution": "Some of these results are doubtful; see the notes after them.", "structure": {"cell": {"a": 15.242, "c": 28.972}, "sites": [["Cs", "6a", 0, 0, 0.25], ["Cs", "12c", 0, 0, 0.075], ["Li", "18e", 0.3677, 0, 0.25], ["U", "18e", 0.6649, 0, 0.25], ["P", "36f", 0.0401, 0.5122, 0.8372], ["S", "36f", 0.0003, 0.186, 0.1477], ["S", "36f", 0.0095, 0.4852, 0.906], ["S", "36f", 0.0058, 0.2497, 0.6632], ["S", "36f", 0.0878, 0.5159, 0.7019]], "relaxed_in": "r²SCAN+rVV10", "starting_structure": "a calculated one from the Materials Project"}, "values": {"refractive_index_at_long_wavelengths": 2.15, "electronic_permittivity": 4.61, "refractive_index_at_589_nm": 2.23, "refractive_index_at_589_nm_by_polarisation": {"across c": 2.2, "along c": 2.28}, "birefringence_at_long_wavelengths": 0.057, "birefringence_at_589_nm": 0.071, "abbe_number": null, "onset_of_direct_absorption_at_1_per_μm_eV": 2.88, "onset_above_band_gap_eV": 0.16, "onset_of_direct_absorption_at_10_per_μm_eV": 3.63, "direct_absorption_at_589_nm_per_μm": 0, "efficiency_of_an_ideal_solar_cell_0.5_μm_thick_by_direct_absorption_percent": 4.9}, "ground_state": {"method": "r²SCAN+rVV10", "program": "dft", "energy_above_hull_meV_per_atom": 0, "magnetic_order": "antiferromagnetic", "kind_of_order_is_decided_in_this_method": false}, "notes_on_the_results": {"notes": ["Every transition is moved up by 1.74 eV, which makes the least direct gap 2.72 eV, as in HSE06. That is also its band gap.", "The transition across r²SCAN+rVV10's least direct gap, at Γ, is forbidden or nearly so: its Kane energy 2|p|²/m is under 0.01 eV. No transition at that point up to 3.0 eV higher has a mean Kane energy of 1 eV.", "Some polarisation reaches 1 per μm at 2.76 eV, and at 2.92 eV all of them do, a spread of 0.17 eV. By axis, it is first reached at 2.90 eV across c and 2.87 eV along c. In between, the strongest absorption falls back to 0.82 per μm, at 2.86 eV.", "Up to 10 eV, the mean ε₂, smoothed by 0.1 eV, has peaks of 0.19 at 2.9 eV, 1.3 at 3.7 eV and 7.2 at 8.8 eV.", "The mean index rises by 0.0724 from 656 to 486 nm, for an Abbe number of 17.0, which doesn't count, since the crystal absorbs at or near those wavelengths.", "Sunlight (AM1.5G) offers 3.8 mA/cm² above the band gap of 2.72 eV, of which a film 500 nm thick on a mirror, with no reflection at its front, absorbs 2.2. With only the radiative loss of a perfect absorber with that gap, a film's efficiency would be 4.9%. That is as uncertain as the absorption near the edge.", "The shift exceeds the gap that it corrects, so the strength of the absorption near the edge is uncertain. Where that absorption is strong, the index is uncertain too, even at long wavelengths. In a magnet one shift for all transitions is crude, and those within an ion's own shell, which colour many such crystals, are missing. With uranium, spin–orbit coupling could lower the edge by anything from almost nothing to about 1.2 eV, and no value from this spectrum is corrected for that. If p, d or f levels of uranium form a band edge, spin–orbit coupling mixes them, which can brighten a weak or forbidden transition, though not one that parity forbids, and can shrink the spread between polarisations. r²SCAN+rVV10 misplaces the f levels of uranium, so the transitions from or to them are unreliable.", "The order of its spins splits polarisations that the given structure makes alike, so the spread of the onsets is unsure, and the birefringence may owe something to that order.", "The remaining notes are on the crystal's structure and ground state.", "The magnetic order is undecided, since a search that included doubled cells couldn't be completed, and an order in one may lie lower. Within the cell too, the lowest states are too close to rank with confidence.", "Against the structure on which the magnetic orders were first compared, the lowest one's relaxation shifts atoms by up to 0.10 Å.", "The ground state's band edges weren't searched for again with spin–orbit coupling, so its gap with that may be too wide."]}, "run_times": {"this_property": ["r²SCAN+rVV10 single point with band energies, 2 runs (78 atoms, 32 k-points, spin-polarised): 6.2 min (bands at 51 k-points) and 6.6 min (bands at 76 k-points) on 16 vCPUs (AMD EPYC).", "HSE06 single point, with its SCF unconverged, 2 runs (78 atoms, 4 k-points, spin-polarised): 17 to 21 min each on 32 vCPUs (Intel Xeon).", "PBEsol+U single point, 2 runs (78 atoms, 2 k-points, spin-polarised): 53 s to 21 min each on 16 vCPUs (Intel Xeon).", "PBEsol+U search for the lowest filling of the orbitals (78 atoms, 2 k-points, spin-polarised, light settings): 9.3 min on 16 vCPUs (AMD EPYC).", "HSE06 single point (78 atoms, 4 k-points, spin-polarised): 1.8 h on 32 vCPUs (Intel Xeon).", "r²SCAN+rVV10 single point with independent-particle optics, with its SCF unconverged, 2 runs (78 atoms, 32 k-points, spin-polarised): 25 min (1 k-point for the optics, 186 empty bands) and 60 min (423 empty bands) on 32 vCPUs.", "r²SCAN+rVV10 single point with independent-particle optics, 2 runs (78 atoms, 32 k-points, spin-polarised): 54 min (1 k-point for the optics, 186 empty bands) and 4.1 h (423 empty bands, k·p interpolation between the k-points) on 32 vCPUs.", "Together these used 298 vCPU-hours."]}}